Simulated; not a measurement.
{"formula": "Cs3InV2Cl9", "space_group": "C2/m", "property": "electric field gradients and quadrupole couplings", "method": {"name": "r²SCAN+U+rVV10 (U = 1 eV on V)", "program": "dft", "known_error": "In our tests on 74 crystals, none a known magnet or with a U, 83 quadrupole couplings lay typically 10% from the measured ones, but small ones can be far off, and in four salts with nearly degenerate d orbitals Fe's Mössbauer splittings were mostly 1.6 to 3 times too large."}, "notes": ["The gradients are for atoms at rest. Vzz is the tensor's principal value of largest size. A coupling is the size of eQVzz/h, for the isotope's tabulated quadrupole moment Q (Stone, IAEA, INDC(NDS)-0833, 2021). A site's number counts its element's sites in the structure's order.", "Spin–orbit coupling is left out, which can move the gradients at and beside In. In our tests it moved some heavy elements' by next to nothing, and Bi's in Bi₂Se₃ by over half.", "The gradients are those of the magnetic state, whose order, uneven filling of the orbitals or slight distortion can give a site a gradient or an asymmetry that the structure's symmetry forbids. Where it makes a site's atoms differ, the largest is given. An NQR line leaves out the hyperfine field of that order, which would split it.", "The remaining notes are on the crystal's structure and ground state.", "In our tests on five chlorides and bromides, the gap in r²SCAN with a U was up to 1.5 eV too narrow.", "r²SCAN+U+rVV10 can choose the wrong magnetic order, or give one to a crystal that really has none.", "With a U, an order of the d orbitals can distort a crystal far more than it really does."], "caution": "Some of these results are doubtful; see the notes after them.", "values": {"sites": {"Cs1": {"Vzz_1e21_V_per_m2": 1.07, "asymmetry": 0.92, "isotope": "133Cs", "quadrupole_coupling_size_MHz": 0.089, "highest_NQR_line_MHz": 0.017}, "Cs2": {"Vzz_1e21_V_per_m2": 2.0, "asymmetry": 0.12, "isotope": "133Cs", "quadrupole_coupling_size_MHz": 0.166, "highest_NQR_line_MHz": 0.036}, "In": {"Vzz_1e21_V_per_m2": -1.42, "asymmetry": 0.02, "isotope": "115In", "quadrupole_coupling_size_MHz": 26.5, "highest_NQR_line_MHz": 4.42}, "V": {"Vzz_1e21_V_per_m2": -3.67, "asymmetry": 0.18, "isotope": "51V", "quadrupole_coupling_size_MHz": 4.61, "highest_NQR_line_MHz": 0.984}, "Cl1": {"Vzz_1e21_V_per_m2": 10.6, "asymmetry": 0.5, "Vzz_axis": "towards a neighbouring V", "isotope": "35Cl", "quadrupole_coupling_size_MHz": 20.9, "highest_NQR_line_MHz": 10.9}, "Cl2": {"Vzz_1e21_V_per_m2": 11.8, "asymmetry": 0.06, "Vzz_axis": "towards a neighbouring V", "isotope": "35Cl", "quadrupole_coupling_size_MHz": 23.3, "highest_NQR_line_MHz": 11.7}, "Cl3": {"Vzz_1e21_V_per_m2": 9.55, "asymmetry": 0.17, "Vzz_axis": "towards a neighbouring V", "isotope": "35Cl", "quadrupole_coupling_size_MHz": 18.9, "highest_NQR_line_MHz": 9.48}, "Cl4": {"Vzz_1e21_V_per_m2": 9.7, "asymmetry": 0.06, "Vzz_axis": "towards a neighbouring V", "isotope": "35Cl", "quadrupole_coupling_size_MHz": 19.2, "highest_NQR_line_MHz": 9.59}}}, "structure": {"cell": {"a": 12.574, "b": 7.337, "c": 9.226, "beta": 90.48}, "sites": [["Cs", "2a", 0, 0, 0], ["Cs", "4i", 0.3325, 0, 0.34], ["In", "2c", 0, 0, 0.5], ["V", "4i", 0.3354, 0, 0.8501], ["Cl", "2b", 0, 0.5, 0], ["Cl", "4e", 0.25, 0.25, 0], ["Cl", "4i", 0.1796, 0, 0.7012], ["Cl", "8j", 0.0895, 0.2694, 0.3023]], "relaxed_in": "r²SCAN+U+rVV10 (U = 1 eV on V)", "starting_structure": "a calculated one from the Alexandria database"}, "ground_state": {"method": "r²SCAN+U+rVV10", "program": "dft", "energy_above_hull_meV_per_atom": 108, "magnetic_order": "antiferromagnetic"}, "notes_on_the_results": {"notes": ["By Löwdin's projections, Cl1's p orbital along the axis of Vzz holds 1.75 electrons, and the two across it 1.87 each on average; Cl2's p orbital along the axis of Vzz holds 1.75 electrons, and the two across it 1.89 each on average; Cl4's p orbital along the axis of Vzz holds 1.71 electrons, and the two across it 1.87 each on average. These counts move charge from anions to cations, so they compare only between sites with like neighbours, and to about 0.03 electron. In our tests an imbalance of under 0.2 electron followed the gradient poorly.", "Where the asymmetry is near 1, Vzz's sign and axis say little.", "The remaining notes are on the crystal's structure and ground state.", "The crystal's relaxation began in space group P-3m1 with 15 atoms in the primitive cell, and didn't keep that symmetry.", "The electrons with a U may settle in several states, and this is the lowest that a search found in this cell."]}, "run_times": {"this_property": ["r²SCAN+U+rVV10 single point with electric field gradients (30 atoms, 144 k-points, spin-polarised): 97 s on 16 vCPUs (Intel Xeon).", "r²SCAN+U+rVV10 single point (30 atoms, 144 k-points, spin-polarised): 2.3 min on 16 vCPUs (Intel Xeon).", "Together these used 63 vCPU-minutes."]}}